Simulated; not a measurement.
{"formula": "SrFeO3", "space_group": "Pm-3m", "property": "magnetic moments under pressure", "method": {"name": "r²SCAN+U (U = 2.5 eV on Fe), from cells of slightly less and more volume with the shape and atoms relaxed, at 0 K", "program": "dft", "known_error": "In our tests of r²SCAN on three strongly magnetic metals, the net moment's fall with pressure was within 12% of the measured one in two of them, but three times too small in YFe₂, and in 29 crystals whose d ln m/d ln V was 1 or more, another meta-GGA found no magnetic order in half, and typically differed by a factor of two in the rest."}, "notes": ["The remaining notes are on the crystal's structure and ground state.", "r²SCAN+U can choose the wrong magnetic order, or give one to a crystal that really has none."], "caution": "The crystal's structure or ground state is in some doubt; see the notes after the results.", "structure": {"cell": {"a": 3.85}, "sites": [["Sr", "1a", 0, 0, 0], ["Fe", "1b", 0.5, 0.5, 0.5], ["O", "3c", 0, 0.5, 0.5]], "relaxed_in": "r²SCAN+U (U = 2.5 eV on Fe)", "starting_structure": "a calculated one from the Materials Project"}, "values": {"log_moment_slope_with_log_volume": 0.24, "hydrostatic_bulk_modulus_GPa": 165}, "measured": ["Measured: bulk modulus 146 GPa."], "ground_state": {"method": "r²SCAN+U", "program": "dft", "energy_above_hull_meV_per_atom": 0, "magnetic_order": "ferromagnetic"}, "notes_on_the_results": {"notes": ["With 2% less and more volume (steps of 0.02 in ln V), and the shape and atoms relaxed, in the same magnetic order, the pressure changes by +3.44 and −3.14 GPa, which is a bulk modulus of 165 GPa.", "The integral of the spin density's size, which is 0.85 μB per atom, changes by −0.48% when squeezed and by +0.49% when stretched, so d ln m/d ln V is 0.24. The net moment doesn't change.", "The remaining notes are on the crystal's structure and ground state.", "The Fe ions lie on a symmetry axis and, by a rough count from the net moment, may have their d level partly filled, and no run started from a Jahn–Teller distortion that alternates from ion to ion. So r²SCAN+U could have missed a gap that needs such a distortion, or an order of the orbitals or charges.", "The crystal comes out as a metal with its U, which suits insulators: a U favours moments, and an order of charges or orbitals that would open a gap can be missed."]}, "run_times": {"this_property": ["r²SCAN+U relaxation in a fixed cell, 3 runs (5 atoms, 1,458 k-points, spin-polarised, 1 step): 14 to 16 s each on 4 vCPUs (AMD EPYC), summing to 44 s."]}}